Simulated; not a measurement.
{"formula": "Cu2FeIrO4", "space_group": "P-3m1", "property": "refractive index and optical absorption", "method": {"name": "r²SCAN+U by independent particles, moved to HSE06's gap, without excitons, local fields, phonons or spin–orbit coupling", "program": "dft", "known_error": "We have no test on magnets, and in our tests on 54 other crystals with direct gaps over 1.2 eV, it missed the refractive index measured below the gap by 3% on average."}, "notes": ["Spin–orbit coupling, which is left out, narrows the band gap by an estimated 0.14 eV, and may move the onsets by as much.", "The onsets share the error of HSE06's gap. In our tests on 44 magnetic insulators of 3d metals, HSE06 missed the measured gap, mostly an edge of absorption, by 0.7 eV on average, and was usually too wide.", "The remaining notes are on the crystal's structure and ground state.", "r²SCAN binds monovalent Cu in oxides too weakly against divalent Cu and the metal, by about 0.1 eV for each Cu atom in our test against measurement. So it makes Cu₂O unstable against CuO and Cu, though the real one is stable.", "In our tests on oxides, the gap in r²SCAN with a U missed measured ones by 0.5 eV on average, and was about as often too wide as too narrow.", "With spin–orbit coupling a gap in r²SCAN+U is usually too narrow, so it needn't be nearer the real one than the gap without.", "r²SCAN+U can choose the wrong magnetic order, or give one to a crystal that really has none."], "caution": "Some of these results are doubtful; see the notes after them.", "values": {"refractive_index_at_long_wavelengths": 2.68, "electronic_permittivity": 7.18, "refractive_index_at_589_nm": 2.87, "refractive_index_at_589_nm_by_polarisation": {"across c": 2.94, "along c": 2.73}, "birefringence_at_long_wavelengths": 0.147, "birefringence_at_589_nm": 0.228, "abbe_number": null, "onset_of_direct_absorption_at_1_per_μm_eV": 1.59, "onset_above_band_gap_eV": 0.02, "onset_of_direct_absorption_at_10_per_μm_eV": 2.0, "direct_absorption_at_589_nm_per_μm": 7.3, "efficiency_of_an_ideal_solar_cell_0.5_μm_thick_by_direct_absorption_percent": 29.2}, "structure": {"cell": {"a": 3.12, "c": 11.278}, "sites": [["Cu", "2d", "1/3", "2/3", 0.2493], ["Fe", "1a", 0, 0, 0], ["Ir", "1b", 0, 0, 0.5], ["O", "2d", "1/3", "2/3", 0.0878], ["O", "2d", "1/3", "2/3", 0.4124]], "relaxed_in": "r²SCAN+U (U = 2.5 eV on Fe)", "starting_structure": "a calculated one from the Open Quantum Materials Database"}, "ground_state": {"method": "r²SCAN+U", "program": "dft", "energy_above_hull_meV_per_atom": 114, "magnetic_order": "antiferromagnetic"}, "notes_on_the_results": {"notes": ["Every transition is moved up by 0.81 eV, which makes the least direct gap 1.58 eV, as in HSE06. That is also its band gap, to within 0.02 eV.", "The transition across r²SCAN+U's least direct gap is forbidden or nearly so: its Kane energy 2|p|²/m is under 0.01 eV. The first transition at that point whose mean Kane energy is 1 eV or more lies 2.42 eV higher.", "Some polarisation reaches 1 per μm at 1.58 eV, and at 1.69 eV all of them do, a spread of 0.11 eV. By axis, it is first reached at 1.59 eV across c and 1.69 eV along c. In between, the strongest absorption falls back to 2.0 per μm, at 1.66 eV.", "Up to 9 eV, the mean ε₂, smoothed by 0.1 eV, has peaks of 8.1 at 4.3 eV, 8.4 at 4.9 eV and 4.0 at 7.2 eV.", "Light of 589 nm lies above the direct gap, so the index there is the real part of a complex one, which we haven't tested and which can change fast with the wavelength. The mean index doesn't rise from 656 nm to 486, where it is 3.11 and 2.99, so it has no Abbe number.", "Sunlight (AM1.5G) offers 26.5 mA/cm² above the band gap of 1.57 eV, of which a film 500 nm thick on a mirror, with no reflection at its front, absorbs 24.9. With only the radiative loss of a perfect absorber with that gap, a film's efficiency would be 29.2%. That is as uncertain as the absorption near the edge.", "The shift exceeds the gap that it corrects, so the strength of the absorption near the edge is uncertain. Where that absorption is strong, the index is uncertain too, even at long wavelengths. In a magnet one shift for all transitions is crude, and those within an ion's own shell, which colour many such crystals, are missing. Its magnetic order, with its orbitals, has less symmetry than the given structure, and so adds to any difference between polarisations. Domains, or warmth, would average that part out. If p, d or f levels of Ir form a band edge, spin–orbit coupling mixes them, which can brighten a weak or forbidden transition, though not one that parity forbids, and can shrink the spread between polarisations.", "The order of its spins splits polarisations that the given structure makes alike, so the spread of the onsets is unsure, and the birefringence may owe something to that order.", "The remaining notes are on the crystal's structure and ground state.", "In its magnetic order, a distortion shifts atoms by up to 0.01 Å, which is averaged out in the structure that is given.", "The ground state's band edges weren't searched for again with spin–orbit coupling, so its gap with that may be too wide."]}, "run_times": {"this_property": ["HSE06 single point with band energies (32 atoms, 25 k-points, bands at 9 k-points, spin-polarised): 2.6 min on 32 vCPUs (Intel Xeon).", "r²SCAN+U single point with independent-particle optics (32 atoms, 144 k-points, 317 bands, k·p interpolation between the k-points, spin-polarised): 4.5 min on 16 vCPUs (AMD EPYC).", "r²SCAN+U single point with independent-particle optics (32 atoms, 144 k-points, 1 k-point for the optics, 80 empty bands, spin-polarised): 76 s on 16 vCPUs (AMD EPYC).", "Together these used 2.9 vCPU-hours."]}}